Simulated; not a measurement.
{"formula": "C18H13NO2", "space_group": "P-1", "property": "electric field gradients and quadrupole couplings", "method": {"name": "r²SCAN+rVV10", "program": "dft", "known_error": "In our tests on 74 crystals, 83 quadrupole couplings of various elements lay typically 10% from the measured ones, and within 25% four times in five, though small ones can be far off."}, "notes": ["The gradients are for atoms at rest. Vzz is the tensor's principal value of largest size. A coupling is the size of eQVzz/h, for the isotope's tabulated quadrupole moment Q (Stone, IAEA, INDC(NDS)-0833, 2021). A site's number counts its element's sites in the structure's order.", "Our tests had no ²H, and no ¹⁴N in a molecule. Where water or a CH₃, NH₃ or NH₄ group turns, a measured coupling is an average, and can be far smaller."], "caution": "Some of these results are doubtful; see the notes after them.", "values": {"sites": {"C1": {"Vzz_1e21_V_per_m2": 2.76, "asymmetry": 0.24}, "C2": {"Vzz_1e21_V_per_m2": 2.9, "asymmetry": 0.12}, "C3": {"Vzz_1e21_V_per_m2": 3.03, "asymmetry": 0.12}, "C4": {"Vzz_1e21_V_per_m2": 2.52, "asymmetry": 0.56}, "C5": {"Vzz_1e21_V_per_m2": 2.65, "asymmetry": 0.13}, "C6": {"Vzz_1e21_V_per_m2": 3.05, "asymmetry": 0.07}, "C7": {"Vzz_1e21_V_per_m2": 2.99, "asymmetry": 0.22}, "C8": {"Vzz_1e21_V_per_m2": 3.19, "asymmetry": 0.02}, "C9": {"Vzz_1e21_V_per_m2": 2.43, "asymmetry": 0.35}, "C10": {"Vzz_1e21_V_per_m2": 3.05, "asymmetry": 0.11}, "C11": {"Vzz_1e21_V_per_m2": 1.76, "asymmetry": 0.47}, "C12": {"Vzz_1e21_V_per_m2": -2.78, "asymmetry": 0.32}, "C13": {"Vzz_1e21_V_per_m2": 2.66, "asymmetry": 0.32}, "C14": {"Vzz_1e21_V_per_m2": -0.76, "asymmetry": 0.96}, "C15": {"Vzz_1e21_V_per_m2": 3.61, "asymmetry": 0.34}, "C16": {"Vzz_1e21_V_per_m2": -2.52, "asymmetry": 0.14}, "C17": {"Vzz_1e21_V_per_m2": 5.22, "asymmetry": 0.02}, "C18": {"Vzz_1e21_V_per_m2": 3.76, "asymmetry": 0.08}, "H1": {"Vzz_1e21_V_per_m2": 2.88, "asymmetry": 0.08, "isotope": "2H", "quadrupole_coupling_size_MHz": 0.199, "highest_NQR_line_MHz": 0.153}, "H2": {"Vzz_1e21_V_per_m2": 2.86, "asymmetry": 0.08, "isotope": "2H", "quadrupole_coupling_size_MHz": 0.198, "highest_NQR_line_MHz": 0.152}, "H3": {"Vzz_1e21_V_per_m2": 2.9, "asymmetry": 0.04, "isotope": "2H", "quadrupole_coupling_size_MHz": 0.2, "highest_NQR_line_MHz": 0.152}, "H4": {"Vzz_1e21_V_per_m2": 2.87, "asymmetry": 0.07, "isotope": "2H", "quadrupole_coupling_size_MHz": 0.198, "highest_NQR_line_MHz": 0.152}, "H5": {"Vzz_1e21_V_per_m2": 2.82, "asymmetry": 0.06, "isotope": "2H", "quadrupole_coupling_size_MHz": 0.195, "highest_NQR_line_MHz": 0.149}, "H6": {"Vzz_1e21_V_per_m2": 2.69, "asymmetry": 0.02, "isotope": "2H", "quadrupole_coupling_size_MHz": 0.186, "highest_NQR_line_MHz": 0.14}, "H7": {"Vzz_1e21_V_per_m2": 2.81, "asymmetry": 0.07, "isotope": "2H", "quadrupole_coupling_size_MHz": 0.194, "highest_NQR_line_MHz": 0.149}, "H8": {"Vzz_1e21_V_per_m2": 2.76, "asymmetry": 0.08, "isotope": "2H", "quadrupole_coupling_size_MHz": 0.191, "highest_NQR_line_MHz": 0.147}, "H9": {"Vzz_1e21_V_per_m2": 2.81, "asymmetry": 0.07, "isotope": "2H", "quadrupole_coupling_size_MHz": 0.194, "highest_NQR_line_MHz": 0.149}, "H10": {"Vzz_1e21_V_per_m2": 2.89, "asymmetry": 0.05, "isotope": "2H", "quadrupole_coupling_size_MHz": 0.2, "highest_NQR_line_MHz": 0.152}, "H11": {"Vzz_1e21_V_per_m2": 2.67, "asymmetry": 0.06, "isotope": "2H", "quadrupole_coupling_size_MHz": 0.184, "highest_NQR_line_MHz": 0.141}, "H12": {"Vzz_1e21_V_per_m2": 2.67, "asymmetry": 0.03, "isotope": "2H", "quadrupole_coupling_size_MHz": 0.184, "highest_NQR_line_MHz": 0.139}, "H13": {"Vzz_1e21_V_per_m2": 2.65, "asymmetry": 0.05, "isotope": "2H", "quadrupole_coupling_size_MHz": 0.183, "highest_NQR_line_MHz": 0.14}, "O1": {"Vzz_1e21_V_per_m2": -17.7, "asymmetry": 0.45, "isotope": "17O", "quadrupole_coupling_size_MHz": 11.0, "highest_NQR_line_MHz": 3.18}, "O2": {"Vzz_1e21_V_per_m2": -16.9, "asymmetry": 0.17, "isotope": "17O", "quadrupole_coupling_size_MHz": 10.5, "highest_NQR_line_MHz": 3.12}, "N": {"Vzz_1e21_V_per_m2": -7.47, "asymmetry": 0.01, "Vzz_axis": "at 85° to its shortest bond (to C)", "isotope": "14N", "quadrupole_coupling_size_MHz": 3.69, "highest_NQR_line_MHz": 2.78}}}, "structure": {"cell": {"a": 7.051, "b": 9.127, "c": 10.404, "alpha": 80.62, "beta": 83.78, "gamma": 73.32}, "sites": [["C", "2i", -0.0124, 0.0948, 0.3335], ["C", "2i", 0.0913, 0.6771, 0.5613], ["C", "2i", 0.0999, 0.2794, 0.481], ["C", "2i", 0.1475, 0.7683, 0.6371], ["C", "2i", 0.1431, 0.6915, 0.1947], ["C", "2i", 0.1719, 0.8171, 0.1037], ["C", "2i", 0.1749, 0.5474, 0.1576], ["C", "2i", 0.179, 0.0507, 0.3758], ["C", "2i", 0.2318, 0.8031, 0.9742], ["C", "2i", 0.2355, 0.1443, 0.4488], ["C", "2i", 0.238, 0.5282, 0.0271], ["C", "2i", 0.2678, 0.6573, 0.9366], ["C", "2i", 0.2871, 0.4025, 0.9553], ["C", "2i", 0.2937, 0.2357, 0.9735], ["C", "2i", 0.3478, 0.7123, 0.6935], ["C", "2i", 0.3442, 0.4572, 0.8284], ["C", "2i", 0.3658, 0.1951, 0.8365], ["C", "2i", 0.3999, 0.3395, 0.7453], ["H", "2i", 0.0608, 0.9794, 0.7197], ["H", "2i", 0.0982, 0.7091, 0.2952], ["H", "2i", 0.1447, 0.3495, 0.54], ["H", "2i", 0.1475, 0.9286, 0.1358], ["H", "2i", 0.1531, 0.4505, 0.2275], ["H", "2i", 0.1484, 0.2146, 0.0009], ["H", "2i", 0.1997, 0.5736, 0.5349], ["H", "2i", 0.2554, 0.9007, 0.9067], ["H", "2i", 0.2832, 0.943, 0.3545], ["H", "2i", 0.3832, 0.1117, 0.484], ["H", "2i", 0.399, 0.808, 0.7134], ["H", "2i", 0.3958, 0.1624, 0.0454], ["H", "2i", 0.4583, 0.6461, 0.6277], ["O", "2i", 0.3939, 0.0717, 0.7994], ["O", "2i", 0.4601, 0.3389, 0.6307], ["N", "2i", 0.3361, 0.6105, 0.8169]], "relaxed_in": "r²SCAN+rVV10", "starting_structure": "a measured one from the Crystallography Open Database"}, "ground_state": {"method": "r²SCAN+rVV10", "program": "dft", "energy_above_hull_meV_per_atom": 215, "magnetic_order": "none"}, "notes_on_the_results": {"notes": ["By Löwdin's projections, N's p orbital along the axis of Vzz holds 1.53 electrons, and the two across it 1.18 each on average. These counts move charge from anions to cations, so they compare only between sites with like neighbours, and to about 0.03 electron. In our tests such counts followed large changes of a gradient, but not always those of about 10%.", "Where the asymmetry is near 1, Vzz's sign and axis say little.", "The remaining notes are on the crystal's structure and ground state.", "In our tests on crystals of molecules, so narrow a gap in r²SCAN+rVV10 was typically 25 to 40% narrower than HSE06's, which may itself be too narrow."]}, "run_times": {"this_property": ["r²SCAN+rVV10 single point with electric field gradients (68 atoms, 72 k-points): 21 s on 16 vCPUs (AMD EPYC).", "r²SCAN+rVV10 single point (68 atoms, 72 k-points): 71 s on 16 vCPUs (Intel Xeon).", "Together these used 25 vCPU-minutes."]}}